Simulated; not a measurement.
{"series": "Core levels of the products of the adsorption of compounds of Al on bare NiSi(010), in the setting Pnma, whose b is the shortest axis", "what_changes": "the ligands", "about": "These values are gathered from the members' own records, and the series may have further members that aren't given here. A pair of members is compared in the methods that have both. The methods disagree on it if two put it in opposite orders, each by more than any stated margin, and it's otherwise too close to tell if one is within that margin. Signs are counted likewise. A percentage is null where the mean size is within the margin. Agreement between methods doesn't show that they're right.", "quantities": [{"quantity": "Al 2p3/2 binding energy from the Fermi level, in eV", "methods_and_checks": ["Plane-wave PAW DFT in VASP 6.6.1, as the difference of total energies with and without a core hole, corrected on a surface for the hole's periodic images. Each functional takes the same structure, which r²SCAN+rVV10 in our DFT code relaxed, mostly from a learned potential's proposal. Each element's binding energies are tied to one measured line, so the functionals' agreement on their size shows little, and it's their changes between members that test them. The runs have a frozen core, and on our test molecules r²SCAN's 2p shifts of Al, Si, P and S were on average 6 to 7% larger than all-electron PySCF's, by up to 0.6 eV, and some metals' were off by as large a share or more. A small shift whose initial- and final-state parts nearly cancel can be off by a larger one. A member with unlike atoms of an element gives the sort that its note names. Unless the quantity names an element, that atom can be of another element from one member to the next, as the one that binds comes first. Outside metals each face has its own zero, its vacuum level, so a change of binding energy between faces includes that of their potentials, and spectra wouldn't show it as it stands. Members can differ in their site and coverage, and their own records have the known errors."], "members": [{"member": "AlMeCl2", "note": "2p3/2 of Al in AlCl2, bonded to 2 Cl, and to 2 Si of the surface; its sort is unchecked against measurements", "r²SCAN": 73.07, "RPBE": 73.08, "PBEsol": 73.05}, {"member": "AlHMe2", "note": "2p3/2 of Al in CH4Al, bonded to H and C, and to Ni and 2 Si of the surface; its sort is unchecked against measurements", "r²SCAN": 72.47, "RPBE": 72.53, "PBEsol": 72.52}, {"member": "AlMe2Cl", "note": "2p3/2 of Al in CH3AlCl, bonded to C and Cl, and to Ni and Si of the surface; its sort is unchecked against measurements", "r²SCAN": 72.84, "RPBE": 72.87, "PBEsol": 72.86}, {"member": "AlMe3", "note": "2p3/2 of Al in C2H6Al, bonded to H and 2 C, and to 2 Ni of the surface; its sort is unchecked against measurements", "r²SCAN": 72.35, "RPBE": 72.39, "PBEsol": 72.36}, {"member": "AlH3(NMe3)", "note": "2p3/2 of Al in C3H11AlN, bonded to 2 H and N, and to Ni and Si of the surface; its sort is unchecked against measurements", "r²SCAN": 73.6, "RPBE": 73.58, "PBEsol": 73.51}, {"member": "AlMe2(OiPr)", "note": "2p3/2 of Al in C4H10AlO, bonded to O and C, and to Ni and Si of the surface; its sort is unchecked against measurements", "r²SCAN": 72.86, "RPBE": 72.9, "PBEsol": 72.87}, {"member": "AlEt3", "note": "2p3/2 of Al in C4H10Al, bonded to 2 C, and to 2 Ni of the surface; its sort is unchecked against measurements", "r²SCAN": 72.8, "RPBE": 72.83, "PBEsol": 72.81}], "agreement": {"margin": 0.1, "all methods": {"on_each_member's_sign": {"agree": 7, "disagree": 0}, "on_each_pair's_order": {"agree": 18, "disagree": 0, "too_close_to_tell": 3}}, "RPBE against r²SCAN": {"on_each_member's_sign": {"agree": 7, "disagree": 0}, "on_each_pair's_order": {"agree": 18, "disagree": 0, "too_close_to_tell": 3}, "mean_difference": 0.0271, "mean_absolute_difference_as_percent_of_the_mean_size": 0.0, "mean_absolute_difference_in_changes_between_members_as_percent_of_their_mean_size": 6.2}, "PBEsol against r²SCAN": {"on_each_member's_sign": {"agree": 7, "disagree": 0}, "on_each_pair's_order": {"agree": 18, "disagree": 0, "too_close_to_tell": 3}, "mean_difference": -0.00143, "mean_absolute_difference_as_percent_of_the_mean_size": 0.0, "mean_absolute_difference_in_changes_between_members_as_percent_of_their_mean_size": 10.0}}}, {"quantity": "shift of the named atom's line from the free molecule's, in eV", "methods_and_checks": ["Plane-wave PAW DFT in VASP 6.6.1, as the difference of total energies with and without a core hole, corrected on a surface for the hole's periodic images. Each functional takes the same structure, which r²SCAN+rVV10 in our DFT code relaxed, mostly from a learned potential's proposal. Each element's binding energies are tied to one measured line, so the functionals' agreement on their size shows little, and it's their changes between members that test them. The runs have a frozen core, and on our test molecules r²SCAN's 2p shifts of Al, Si, P and S were on average 6 to 7% larger than all-electron PySCF's, by up to 0.6 eV, and some metals' were off by as large a share or more. A small shift whose initial- and final-state parts nearly cancel can be off by a larger one. A member with unlike atoms of an element gives the sort that its note names. Unless the quantity names an element, that atom can be of another element from one member to the next, as the one that binds comes first. Outside metals each face has its own zero, its vacuum level, so a change of binding energy between faces includes that of their potentials, and spectra wouldn't show it as it stands. Members can differ in their site and coverage, and their own records have the known errors."], "members": [{"member": "AlMeCl2", "note": "2p3/2 of Al in AlCl2, bonded to 2 Cl, and to 2 Si of the surface; counted from free AlMeCl2's Al bonded to C and 2 Cl; its sort is unchecked against measurements", "r²SCAN": -3.75, "RPBE": -3.74, "PBEsol": -3.6}, {"member": "AlHMe2", "note": "2p3/2 of Al in CH4Al, bonded to H and C, and to Ni and 2 Si of the surface; counted from free AlHMe2's Al bonded to H and 2 C; its sort is unchecked against measurements", "r²SCAN": -2.61, "RPBE": -2.69, "PBEsol": -2.52}, {"member": "AlMe2Cl", "note": "2p3/2 of Al in CH3AlCl, bonded to C and Cl, and to Ni and Si of the surface; counted from free AlMe2Cl's Al bonded to 2 C and Cl; its sort is unchecked against measurements", "r²SCAN": -2.89, "RPBE": -2.93, "PBEsol": -2.77}, {"member": "AlMe3", "note": "2p3/2 of Al in C2H6Al, bonded to H and 2 C, and to 2 Ni of the surface; counted from free AlMe3's Al bonded to 3 C; its sort is unchecked against measurements", "r²SCAN": -2.28, "RPBE": -2.36, "PBEsol": -2.22}, {"member": "AlH3(NMe3)", "note": "2p3/2 of Al in C3H11AlN, bonded to 2 H and N, and to Ni and Si of the surface; counted from free AlH3(NMe3)'s Al bonded to 3 H and N; its sort is unchecked against measurements", "r²SCAN": -0.16, "RPBE": -0.33, "PBEsol": -0.18}, {"member": "AlMe2(OiPr)", "note": "2p3/2 of Al in C4H10AlO, bonded to O and C, and to Ni and Si of the surface; counted from free AlMe2(OiPr)'s Al bonded to O and 2 C; its sort is unchecked against measurements", "r²SCAN": -1.86, "RPBE": -1.91, "PBEsol": -1.77}, {"member": "AlEt3", "note": "2p3/2 of Al in C4H10Al, bonded to 2 C, and to 2 Ni of the surface; counted from free AlEt3's Al bonded to 3 C; its sort is unchecked against measurements", "r²SCAN": -1.39, "RPBE": -1.47, "PBEsol": -1.34}], "agreement": {"margin": 0.1, "all methods": {"on_each_member's_sign": {"agree": 7, "disagree": 0}, "on_each_pair's_order": {"agree": 21, "disagree": 0}}, "RPBE against r²SCAN": {"on_each_member's_sign": {"agree": 7, "disagree": 0}, "on_each_pair's_order": {"agree": 21, "disagree": 0}, "mean_difference": -0.07, "mean_absolute_difference_as_percent_of_the_mean_size": 3.4, "mean_absolute_difference_in_changes_between_members_as_percent_of_their_mean_size": 4.5}, "PBEsol against r²SCAN": {"on_each_member's_sign": {"agree": 7, "disagree": 0}, "on_each_pair's_order": {"agree": 21, "disagree": 0}, "mean_difference": 0.0771, "mean_absolute_difference_as_percent_of_the_mean_size": 3.9, "mean_absolute_difference_in_changes_between_members_as_percent_of_their_mean_size": 4.7}}}, {"quantity": "Cl 2p3/2 binding energy from the Fermi level, in eV", "methods_and_checks": ["Plane-wave PAW DFT in VASP 6.6.1, as the difference of total energies with and without a core hole, corrected on a surface for the hole's periodic images. Each functional takes the same structure, which r²SCAN+rVV10 in our DFT code relaxed, mostly from a learned potential's proposal. Each element's binding energies are tied to one measured line, so the functionals' agreement on their size shows little, and it's their changes between members that test them. The runs have a frozen core, and on our test molecules r²SCAN's 2p shifts of Al, Si, P and S were on average 6 to 7% larger than all-electron PySCF's, by up to 0.6 eV, and some metals' were off by as large a share or more. A small shift whose initial- and final-state parts nearly cancel can be off by a larger one. A member with unlike atoms of an element gives the sort that its note names. Unless the quantity names an element, that atom can be of another element from one member to the next, as the one that binds comes first. Outside metals each face has its own zero, its vacuum level, so a change of binding energy between faces includes that of their potentials, and spectra wouldn't show it as it stands. Members can differ in their site and coverage, and their own records have the known errors."], "members": [{"member": "AlMeCl2", "note": "2p3/2 of Cl in AlCl2, bonded to Al, and to Ni of the surface; its sort is unchecked against measurements", "r²SCAN": 198.54, "RPBE": 198.57, "PBEsol": 198.6}, {"member": "AlMe2Cl", "note": "2p3/2 of Cl in CH3AlCl, bonded to Al, and to Ni of the surface; its sort is unchecked against measurements", "r²SCAN": 198.84, "RPBE": 198.86, "PBEsol": 198.88}], "agreement": {"margin": 0.1, "all methods": {"on_each_member's_sign": {"agree": 2, "disagree": 0}, "on_each_pair's_order": {"agree": 1, "disagree": 0}}, "RPBE against r²SCAN": {"on_each_member's_sign": {"agree": 2, "disagree": 0}, "on_each_pair's_order": {"agree": 1, "disagree": 0}, "mean_difference": 0.025, "mean_absolute_difference_as_percent_of_the_mean_size": 0.0, "mean_absolute_difference_in_changes_between_members_as_percent_of_their_mean_size": 3.3}, "PBEsol against r²SCAN": {"on_each_member's_sign": {"agree": 2, "disagree": 0}, "on_each_pair's_order": {"agree": 1, "disagree": 0}, "mean_difference": 0.05, "mean_absolute_difference_as_percent_of_the_mean_size": 0.0, "mean_absolute_difference_in_changes_between_members_as_percent_of_their_mean_size": 6.7}}}, {"quantity": "C 1s binding energy from the Fermi level, in eV", "methods_and_checks": ["Plane-wave PAW DFT in VASP 6.6.1, as the difference of total energies with and without a core hole, corrected on a surface for the hole's periodic images. Each functional takes the same structure, which r²SCAN+rVV10 in our DFT code relaxed, mostly from a learned potential's proposal. Each element's binding energies are tied to one measured line, so the functionals' agreement on their size shows little, and it's their changes between members that test them. The runs have a frozen core, and on our test molecules r²SCAN's 2p shifts of Al, Si, P and S were on average 6 to 7% larger than all-electron PySCF's, by up to 0.6 eV, and some metals' were off by as large a share or more. A small shift whose initial- and final-state parts nearly cancel can be off by a larger one. A member with unlike atoms of an element gives the sort that its note names. Unless the quantity names an element, that atom can be of another element from one member to the next, as the one that binds comes first. Outside metals each face has its own zero, its vacuum level, so a change of binding energy between faces includes that of their potentials, and spectra wouldn't show it as it stands. Members can differ in their site and coverage, and their own records have the known errors."], "members": [{"member": "AlMeCl2", "note": "1s of C in CH3, bonded to 3 H, and to Si of the surface; its sort is unchecked against measurements", "r²SCAN": 283.2, "RPBE": 283.27, "PBEsol": 283.28}, {"member": "AlHMe2", "note": "1s of C in CH3, bonded to 3 H, and to Si of the surface; its sort is unchecked against measurements", "r²SCAN": 283.49, "RPBE": 283.55, "PBEsol": 283.57}, {"member": "AlMe2Cl", "note": "1s of C in CH3, bonded to 3 H, and to Si of the surface; its sort is unchecked against measurements", "r²SCAN": 283.51, "RPBE": 283.58, "PBEsol": 283.58}, {"member": "AlMe3", "note": "1s of C in C2H6Al, bonded to 2 H and Al, and to Si of the surface; its sort is unchecked against measurements", "r²SCAN": 282.37, "RPBE": 282.47, "PBEsol": 282.58}, {"member": "AlH3(NMe3)", "note": "1s of C in C3H11AlN, bonded to 3 H and N; its own record has a doubt; its sort is unchecked against measurements. With a hole in every cell the work function is under 2 eV, so the species probably draws too many electrons.", "r²SCAN": 286.99, "RPBE": 286.93, "PBEsol": 286.85}, {"member": "AlMe2(OiPr)", "note": "1s of C in CH3, bonded to 3 H, and to Si of the surface; its sort is unchecked against measurements", "r²SCAN": 283.59, "RPBE": 283.64, "PBEsol": 283.66}, {"member": "AlEt3", "note": "1s of C in C2H5, bonded to 2 H and C, and to Si of the surface; its sort is unchecked against measurements", "r²SCAN": 283.81, "RPBE": 283.85, "PBEsol": 283.91}], "agreement": {"margin": 0.1, "all methods": {"on_each_member's_sign": {"agree": 7, "disagree": 0}, "on_each_pair's_order": {"agree": 18, "disagree": 0, "too_close_to_tell": 3}}, "RPBE against r²SCAN": {"on_each_member's_sign": {"agree": 7, "disagree": 0}, "on_each_pair's_order": {"agree": 18, "disagree": 0, "too_close_to_tell": 3}, "mean_difference": 0.0471, "mean_absolute_difference_as_percent_of_the_mean_size": 0.0, "mean_absolute_difference_in_changes_between_members_as_percent_of_their_mean_size": 3.7}, "PBEsol against r²SCAN": {"on_each_member's_sign": {"agree": 7, "disagree": 0}, "on_each_pair's_order": {"agree": 18, "disagree": 0, "too_close_to_tell": 3}, "mean_difference": 0.0671, "mean_absolute_difference_as_percent_of_the_mean_size": 0.0, "mean_absolute_difference_in_changes_between_members_as_percent_of_their_mean_size": 7.4}}}, {"quantity": "shift from the substrate's own line, of a surface atom that the species has changed, in eV", "methods_and_checks": ["Plane-wave PAW DFT in VASP 6.6.1, as the difference of total energies with and without a core hole, corrected on a surface for the hole's periodic images. Each functional takes the same structure, which r²SCAN+rVV10 in our DFT code relaxed, mostly from a learned potential's proposal. Each element's binding energies are tied to one measured line, so the functionals' agreement on their size shows little, and it's their changes between members that test them. The runs have a frozen core, and on our test molecules r²SCAN's 2p shifts of Al, Si, P and S were on average 6 to 7% larger than all-electron PySCF's, by up to 0.6 eV, and some metals' were off by as large a share or more. A small shift whose initial- and final-state parts nearly cancel can be off by a larger one. A member with unlike atoms of an element gives the sort that its note names. Unless the quantity names an element, that atom can be of another element from one member to the next, as the one that binds comes first. Outside metals each face has its own zero, its vacuum level, so a change of binding energy between faces includes that of their potentials, and spectra wouldn't show it as it stands. Members can differ in their site and coverage, and their own records have the known errors."], "members": [{"member": "AlMeCl2", "note": "2p3/2 of surface Ni bonded to 4 Si, and to Cl of the species; its sort is unchecked against measurements", "r²SCAN": -0.98, "RPBE": -0.95, "PBEsol": -0.93}, {"member": "AlHMe2", "note": "2p3/2 of surface Ni bonded to H and 4 Si, and to Al of the species; its sort is unchecked against measurements", "r²SCAN": -0.26, "RPBE": -0.25, "PBEsol": -0.25}, {"member": "AlMe2Cl", "note": "2p3/2 of surface Ni bonded to 5 Si, and to Al of the species; its sort is unchecked against measurements", "r²SCAN": -0.44, "RPBE": -0.43, "PBEsol": -0.43}, {"member": "AlMe3", "note": "2p3/2 of surface Ni bonded to H and 4 Si, and to Al of the species; its sort is unchecked against measurements", "r²SCAN": -0.39, "RPBE": -0.39, "PBEsol": -0.39}, {"member": "AlH3(NMe3)", "note": "2p3/2 of surface Ni bonded to H and 4 Si, and to Al of the species; its sort is unchecked against measurements", "r²SCAN": -0.17, "RPBE": -0.16, "PBEsol": -0.16}, {"member": "AlMe2(OiPr)", "note": "2p3/2 of surface Ni bonded to 4 Si, and to Al of the species; its sort is unchecked against measurements", "r²SCAN": -0.47, "RPBE": -0.45, "PBEsol": -0.46}, {"member": "AlEt3", "note": "2p3/2 of surface Ni bonded to 4 Si, and to C and Al of the species; its sort is unchecked against measurements", "r²SCAN": -0.52, "RPBE": -0.51, "PBEsol": -0.5}], "agreement": {"margin": 0.1, "all methods": {"on_each_member's_sign": {"agree": 7, "disagree": 0}, "on_each_pair's_order": {"agree": 15, "disagree": 0, "too_close_to_tell": 6}}, "RPBE against r²SCAN": {"on_each_member's_sign": {"agree": 7, "disagree": 0}, "on_each_pair's_order": {"agree": 15, "disagree": 0, "too_close_to_tell": 6}, "mean_difference": 0.0129, "mean_absolute_difference_as_percent_of_the_mean_size": 2.8, "mean_absolute_difference_in_changes_between_members_as_percent_of_their_mean_size": 3.6}, "PBEsol against r²SCAN": {"on_each_member's_sign": {"agree": 7, "disagree": 0}, "on_each_pair's_order": {"agree": 15, "disagree": 0, "too_close_to_tell": 6}, "mean_difference": 0.0157, "mean_absolute_difference_as_percent_of_the_mean_size": 3.4, "mean_absolute_difference_in_changes_between_members_as_percent_of_their_mean_size": 5.6}}}]}